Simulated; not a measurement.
{"formula": "Co3PtAl4", "space_group": "P4/mmm", "property": "magnetic ground state among collinear orders", "method": {"name": "r²SCAN", "program": "dft", "known_error": "On metals of V to Ni other than oxides and halides in our tests, it told rightly whether a magnet has a net moment or is an antiferromagnet in 82 of 96, made strong magnets' net moments 14% too large on average, and gave moments to 13 of 22 that have no magnetic order. Its competing phases and elements may have used any of our builds. Put on one zero, their energies agreed within 0.13 meV per atom in nine of ten, but about one magnetic run in fifty ended in another state."}, "notes": ["The moments are spins alone, and a site's is that within a sphere whose radius is about 0.4 of its atom's shortest bond.", "A label such as Co1 counts that element's sites, in the structure's order.", "The values with spin–orbit coupling rest on a further run, with no atom moved and the spins started along c. All the others leave it out.", "r²SCAN puts the magnetic metals Cr, Fe and Co too low in energy beside many of their compounds, so one that has been made can seem unstable, most of all where that element is among its competing phases.", "Plain r²SCAN's moments in the antiferromagnetic metals that we tested were about right where the measured ones are large, but 1 to 2 μB too high where those are about 2 μB or less. Plain r²SCAN also gives moments, small or large, to many metals that have no magnetic order."], "caution": "Some of these results are doubtful; see the notes after them.", "structure": {"cell": {"a": 2.889, "c": 11.72}, "sites": [["Pt", "1a", 0, 0, 0], ["Co", "1b", 0, 0, 0.5], ["Co", "2g", 0, 0, 0.2572], ["Al", "2h", 0.5, 0.5, 0.1429], ["Al", "2h", 0.5, 0.5, 0.3806]], "relaxed_in": "r²SCAN", "starting_structure": "a guess, made by putting other elements into a known structure and scaling its cell"}, "values": {"magnetic_order": "antiferromagnetic", "kind_of_order_is_decided_in_this_method": true, "net_moment_μB_per_formula_unit": 0.0, "site_moments_μB": {"Pt": [0.06, -0.06], "Co1": [0.75, -0.75], "Co2": [0.88, -0.88]}, "with_spin_orbit": {"sizes_of_spin_moments_μB": {"Co": {"from": 0.73, "to": 0.87}}}, "without_it_on_the_same_k_points": {"sizes_of_spin_moments_μB": {"Co": {"from": 0.73, "to": 0.87}}}, "list_of_orders": [{"order": "the ground state's order (spins opposed in none of the Co1–Co2 pairs at 2.85 Å, half of the Co1–Co1 pairs at 2.89 Å and none of the Co2–Co2 pairs at 6.04 Å)", "energy_meV_per_magnetic_atom": -8.4}, {"order": "spins opposed in all of the Co1–Co2 pairs at 2.85 Å, none of the Co1–Co1 pairs at 2.89 Å and none of the Co2–Co2 pairs at 6.04 Å", "energy_meV_per_magnetic_atom": -4.9}, {"order": "parallel spins (0.3 to 0.8 μB on Co)", "energy_meV_per_magnetic_atom": 0}]}, "ground_state": {"method": "r²SCAN", "program": "dft", "energy_above_hull_meV_per_atom": 33}, "notes_on_the_results": {"notes": ["By their coarse meshes of k-points, the list's energies can be several meV off.", "Spins are parallel out to 2.85 Å, and opposed in half of the Co1–Co1 pairs at 2.89 Å and in half of the Co2–Co2 pairs at 2.89 Å. The spins form alternating (100) layers, 2.9 Å apart.", "This is the lowest state found from 18 collinear starts. The list's distances and energies, per Co, are from rougher runs with fewer k-points, on one structure close to the final one. With the two compared states relaxed and with the full k-points, this state lies 53 meV per Co below the state with weak moments. The list leaves out further states, from +4.6 up.", "In its magnetic order, a distortion strains the crystal by up to 2.1%, which is averaged out in the structure that is given."]}}